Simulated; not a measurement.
{"formula": "GdTeI", "space_group": "Pmmn", "property": "effective masses", "method": {"name": "r²SCAN+rVV10 without spin–orbit coupling or phonons, as the bare bands' conductivity masses, averaged over each edge's carriers at 300 K", "program": "The DFT code and BoltzTraP2 26.3.1", "known_error": "We have no test on magnets, whose masses depend strongly on the functional."}, "notes": ["The layers lie in the ab plane.", "A carrier's mass is the harmonic mean over directions.", "The distance to the next band is the least at one k-point, among the states within 0.1 eV of the edge.", "Spin–orbit coupling on its heavy atoms can change the masses markedly.", "The moments are held in their order, which a real crystal may have lost at 300 K. Another order, even of nearly the same energy, can halve or double a heavy mass.", "Values are capped at 50 mₑ. A heavier mass is only rough, and the interpolation's noise can make it far too light.", "The remaining notes are on the crystal's structure and ground state.", "The gap in r²SCAN+rVV10 is typically 20 to 30% too narrow, by our tests.", "With spin–orbit coupling a gap in r²SCAN+rVV10 is usually too narrow, so it needn't be nearer the real one than the gap without.", "r²SCAN+rVV10 can choose the wrong magnetic order, or give one to a crystal that really has none."], "caution": "The crystal's structure or ground state is in some doubt; see the notes after the results.", "values": {"electron_mass_mₑ": 1.8, "electron_masses_by_direction_mₑ": {"along b": 1.3, "along a": 1.8, "along c": 2.8}, "electron_mass_within_layers_mₑ": 1.5, "electron_density_of_states_mass_mₑ": 2.7, "effective_density_of_conduction_states_at_300_K_per_cm3": 1.1e+20, "distance_to_the_next_conduction_band_of_its_spin_eV": 0.0, "hole_mass_mₑ": 0.66, "hole_masses_by_direction_mₑ": {"along a": 0.33, "along b": 0.7, "along c": "over 50"}, "hole_mass_within_layers_mₑ": 0.44, "hole_density_of_states_mass_mₑ": 1.4, "effective_density_of_valence_states_at_300_K_per_cm3": 4.1e+19, "distance_to_the_next_valence_band_of_its_spin_eV": 0.09}, "structure": {"origin_choice": 2, "cell": {"a": 4.377, "b": 6.143, "c": 8.677}, "sites": [["Gd", "2a", 0.25, 0.25, 0.1372], ["Te", "2b", 0.25, 0.75, 0.1166], ["I", "2b", 0.25, 0.75, 0.6164]], "relaxed_in": "r²SCAN+rVV10", "starting_structure": "a calculated one, made by putting other elements into a structure from the Materials Project or the Crystallography Open Database and relaxing it with the learned potential PET-OMat"}, "ground_state": {"method": "r²SCAN+rVV10", "program": "dft", "energy_above_hull_meV_per_atom": 6, "magnetic_order": "antiferromagnetic"}, "notes_on_the_results": {"notes": ["Holes: 0.33 mₑ along a, 0.70 along b and 58 along c, with a harmonic mean of 0.66. Within the layers the mass runs from 0.33 mₑ along a to 0.70 along b, with a harmonic mean of 0.44. Their density-of-states mass, with all bands and valleys, is 1.39 mₑ. At the edge's own wavevector, the next band of its spin lies 0.14 eV lower. Among the states within 0.1 eV of the edge, that vertical distance falls to about 0.09 eV.", "The magnetic cell is twice as large as the crystal's primitive cell. That folds the bands, so the next band can be the same one, brought from another wavevector.", "The remaining notes are on the crystal's structure and ground state.", "The crystal's relaxation moved far from the starting structure."]}, "run_times": {"this_property": ["r²SCAN+rVV10 single point with band energies, 7 runs (12 atoms, 90 k-points, spin-polarised): from 15 s (bands at 1 k-point) to 3.9 min (bands at 320 k-points) on 16 vCPUs (Intel Xeon), summing to 14 min.", "BoltzTraP2, band interpolation and Boltzmann transport (12 atoms, 38 bands, 808 irreducible k-points): 34 s on 4 vCPUs (AMD EPYC).", "Together these used 3.7 vCPU-hours."]}}